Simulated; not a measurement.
{"formula": "YHf2Cu4Si4", "space_group": "Immm", "property": "orbital make-up of the electronic states", "method": {"name": "r²SCAN, with Löwdin's projections of the states", "program": "our DFT code", "known_error": "In our tests on 61 crystals, our DFT code and VASP agreed within 0.05 eV on a centre and 1 point on a share nine times in ten, but another choice of orbitals often changes a share by 10 to 60% of itself, and typically moves a centre by 0.1 eV, or by 0.3 for an early metal's d and 0.7 for a metal's p."}, "notes": ["Our DFT code projects the states on free atoms' orbitals, made orthogonal by Löwdin's method, and our own script averages over energy, so counts and shares are approximate.", "A shell's centre is the mean energy of the middle 80% of its filled states, over all its element's atoms, and its marks are the means around their 10% and 90% points. Its count includes its share of the bonds, so a formally empty shell has one too.", "Energies are from the Fermi level, and states are counted down to −12 eV, or −17 for Y 4d, Hf 5d and Si 3p. A shell may have gaps between its marks, so its centre is a mean and needn't be a level. Weight in a distant band can pull a mark far out, and the centre too.", "Densities of states are of both spins, and are converged to about 5%, except beside narrow peaks and in dips. Those at the Fermi level are averaged over about 0.1 eV, so beside a steep edge they take in its tail.", "The rest of the states lies in shells that aren't named, such as most elements' outer s, or in no orbital, as between the atoms. Most metals' empty p shells aren't projected on, so their neighbours' counts and shares take in part of that weight.", "The d shell of Y is wide enough to take in part of the neighbours' states, so its weight in the filled states and at the Fermi level can be too high.", "These states are calculated without spin–orbit coupling, which would split Hf 5d."], "values": {"filled_shells": {"Y 4d": {"electrons_per_atom": 2.5, "centre_eV": -3.01, "lower_mark_eV": -7.9, "upper_mark_eV": -0.5}, "Hf 5d": {"electrons_per_atom": 3.2, "centre_eV": -3.29, "lower_mark_eV": -8.0, "upper_mark_eV": -0.7}, "Cu 3d": {"electrons_per_atom": 9.7, "centre_eV": -4.25, "lower_mark_eV": -5.4, "upper_mark_eV": -3.0}, "Si 3p": {"electrons_per_atom": 3.2, "centre_eV": -4.01, "lower_mark_eV": -7.1, "upper_mark_eV": -1.5}}, "states_at_the_fermi_level_per_eV_per_atom": 0.38, "mean_states_per_eV_per_atom_in_ranges_from_the_fermi_level": {"−1.5 to 0 eV": 0.29, "−0.3 to 0 eV": 0.3, "0 to 0.3 eV": 0.41, "0 to 1.5 eV": 0.42}, "shares_at_the_fermi_level_percent": {"Hf 5d": 44, "Y 4d": 17, "Si 3p": 16, "Cu 3d": 9, "the rest": 14}, "states_at_the_fermi_level_per_eV_per_atom_of_its_element": {"Y 4d": 0.69, "Hf 5d": 0.92, "Cu 3d": 0.097, "Si 3p": 0.16}}, "structure": {"cell": {"a": 3.923, "b": 6.514, "c": 13.085}, "sites": [["Y", "2a", 0, 0, 0], ["Hf", "4j", 0.5, 0, 0.376], ["Cu", "8l", 0, 0.3071, 0.328], ["Si", "4h", 0, 0.1822, 0.5], ["Si", "4i", 0, 0, 0.2206]], "relaxed_in": "r²SCAN", "starting_structure": "a calculated one from the Open Quantum Materials Database"}, "ground_state": {"method": "r²SCAN", "program": "our DFT code", "energy_above_hull_meV_per_atom": 52, "magnetic_order": "none"}, "notes_on_the_results": {"notes": ["Within 1.5 eV of the Fermi level the density of states, per eV and atom and averaged over about 0.1 eV, is highest (0.55) at +0.35 eV. Within 1.5 eV of the Fermi level it is lowest (0.17) at −0.55 eV."]}, "run_times": {"this_property": ["Our DFT code, r²SCAN single point with density of states (11 atoms, 10×10×10 k-mesh, 18×18×18 k-mesh for the density of states): 65 s on 16 vCPUs (AMD EPYC)."]}}